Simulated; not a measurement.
{"formula": "Sr2ZnF6", "space_group": "Cmce", "property": "Seebeck coefficient against doping and temperature", "of": {"carriers": "electrons"}, "method": {"name": "Boltzmann equation at a constant relaxation time, on r²SCAN's bands with spin–orbit coupling", "program": "The DFT code and BoltzTraP2 26.3.1", "known_error": "In our only tests with gaps over 1 eV in r²SCAN, on three oxides and TiCoSb, whose gaps reach 2.2 eV, it fell short of all 14 measured coefficients, typically by a third."}, "notes": ["BoltzTraP2 interpolated the bands from 197 k-points that symmetry leaves distinct, and misses further points near the edges by about 1 meV.", "Each mass is that of one parabolic band with as many electrons and the same conductivity or Seebeck coefficient.", "The values without an axis are for grains of all orientations side by side.", "While one sign of carrier conducts, the coefficient depends on how the relaxation time changes with energy, and not on its length. The second set of values has scattering in proportion to the density of states, which in doped crystals missed measurements by more, nearly always falling short, and sometimes had the wrong sign.", "The highest power factor is sought among the dopings of 10¹⁷ to 10²¹ per cm³ that give the coefficient the carriers' own sign, and leave the Fermi level within 0.5 eV of the gap.", "Doping only moves the Fermi level in the static crystal's bands, which is crude at 10²¹ per cm³. Phonon drag and polarons are left out, and whether the crystal can be so doped or so heated isn't calculated.", "The remaining notes are on the crystal's structure and ground state.", "The gap of a halide in r²SCAN is typically 25 to 35% too narrow, by our tests."], "values": {"net_doping_per_cm3": [1e+18, 1e+19, 1e+20, 1e+21], "seebeck_coefficient_microvolt_per_K": {"300 K": [-435, -242, -86, -21], "600 K": [-526, -329, -149, -41], "900 K": [-580, -382, -194, -59]}, "seebeck_coefficient_with_scattering_by_density_of_states_microvolt_per_K": {"300 K": [-384, -195, -56, -15], "600 K": [-474, -278, -105, -25], "900 K": [-525, -328, -143, -36]}, "seebeck_coefficient_by_axis_microvolt_per_K": {"a": {"300 K": [-436, -243, -87, -26], "600 K": [-529, -332, -153, -48], "900 K": [-586, -389, -202, -68]}, "b": {"300 K": [-431, -238, -81, 9], "600 K": [-517, -320, -137, 8], "900 K": [-561, -363, -172, 1]}, "c": {"300 K": [-436, -243, -87, -26], "600 K": [-529, -333, -153, -49], "900 K": [-587, -390, -202, -69]}}, "conductivity_over_relaxation_time_1e18_per_ohm_m_s": {"300 K": [0.044, 0.43, 4.2, 30], "600 K": [0.042, 0.42, 4.0, 30], "900 K": [0.04, 0.39, 3.8, 29]}, "conductivity_over_relaxation_time_by_axis_1e18_per_ohm_m_s": {"a": {"300 K": [0.046, 0.46, 4.5, 38], "600 K": [0.045, 0.45, 4.4, 38], "900 K": [0.044, 0.44, 4.3, 38]}, "b": {"300 K": [0.038, 0.37, 3.4, 13], "600 K": [0.035, 0.34, 3.2, 12], "900 K": [0.031, 0.31, 2.8, 12]}, "c": {"300 K": [0.046, 0.46, 4.5, 39], "600 K": [0.045, 0.45, 4.4, 39], "900 K": [0.044, 0.44, 4.3, 38]}}, "fermi_level_above_the_conduction_band_bottom_eV": {"300 K": [-0.06, 0.0, 0.12, 0.47], "600 K": [-0.19, -0.06, 0.1, 0.47], "900 K": [-0.33, -0.15, 0.06, 0.46]}, "conductivity_mass_in_electron_masses": {"300 K": [0.65, 0.65, 0.68, 0.94], "600 K": [0.68, 0.68, 0.7, 0.95], "900 K": [0.71, 0.71, 0.74, 0.97]}, "seebeck_mass_in_electron_masses": {"300 K": [0.63, 0.63, 0.65, 0.69], "600 K": [0.64, 0.64, 0.65, 0.68], "900 K": [0.65, 0.65, 0.66, 0.67]}, "highest_power_factor_over_relaxation_time_1e10_W_per_m_K2_s": {"300 K": 3.3, "600 K": 8.9, "900 K": 16}, "doping_at_that_power_factor_per_cm3": {"300 K": 5e+19, "600 K": 1e+20, "900 K": 2e+20}, "seebeck_coefficient_at_that_power_factor_microvolt_per_K": {"300 K": -129, "600 K": -136, "900 K": -143}, "gap_of_these_bands_eV": 5.55}, "structure": {"cell": {"a": 5.466, "b": 15.97, "c": 5.764}, "sites": [["Sr", "8f", 0, 0.1586, 0.4989], ["Zn", "4a", 0, 0, 0], ["F", "8e", 0.25, 0.0414, 0.25], ["F", "8e", 0.25, 0.2428, 0.25], ["F", "8f", 0, 0.1147, 0.8986]], "relaxed_in": "r²SCAN", "starting_structure": "a calculated one from the Alexandria database"}, "ground_state": {"method": "r²SCAN", "program": "dft", "energy_above_hull_meV_per_atom": 31, "magnetic_order": "none"}, "notes_on_the_results": {"notes": ["The bands have a gap of 5.55 eV, against a gap of 5.55 eV without spin–orbit coupling.", "Within 0.3 eV of their bottom, the conduction bands have minima at Γ (one valley)."]}, "run_times": {"this_property": ["r²SCAN+SOC single point with band energies, 3 runs (18 atoms, 36 k-points): from 13 s (bands at 4 k-points) to 46 s (bands at 42 k-points) on 16 vCPUs, summing to 95 s.", "BoltzTraP2, band interpolation and Boltzmann transport (18 atoms, 7 bands, 197 irreducible k-points): 4 s on 4 vCPUs (AMD EPYC).", "BoltzTraP2, band interpolation and search for valleys (18 atoms, 7 bands, 197 irreducible k-points): 3 s on 4 vCPUs (AMD EPYC).", "Together these used 26 vCPU-minutes."]}}